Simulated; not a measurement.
{"formula": "Ti4NbGa3", "space_group": "I4/mcm", "property": "relaxed structure and formation energy", "method": {"name": "r²SCAN", "program": "dft", "known_error": "On alloys and other crystals with few anions or none in our tests, it missed measured formation enthalpies by 0.05 eV per atom and volumes by 1.5% on average. Its competing phases and elements may have used any of our builds. Put on one zero, their energies agreed within 0.13 meV per atom in nine of ten, but about one magnetic run in fifty ended in another state."}, "notes": ["A learned potential took the relaxation's first steps, and DFT finished it. No distortion of lower symmetry was looked for, except any that an order of spins or orbitals brings, so the crystal may be unstable against one.", "The hull is built from a list of measured and predicted phases of these elements, in the same method. Most of those were relaxed by a learned potential and then loosely by DFT, which in a few left the potential's cell as it was.", "In our tests the cohesive energies of 22 transition metals missed by 0.4 eV per atom on average, and a compound carries its elements' errors in proportion.", "The states at the Fermi level are averaged over about 0.1 eV.", "A label such as Ga1 counts that element's sites, in the structure's order.", "The formation energy is relative to ω-Ti (lower in r²SCAN than its usual form), bcc Nb and α-Ga.", "Our list of phases has no other structure of this formula, so none was compared.", "r²SCAN can give a metal moments that are too large, or that the real one lacks, and can choose the wrong order."], "caution": "Some of these results are doubtful; see the notes after them.", "structure": {"cell": {"a": 10.201, "c": 5.046}, "sites": [["Ti", "16k", 0.0761, 0.2231, 0], ["Nb", "4b", 0, 0.5, 0.25], ["Ga", "4a", 0, 0, 0.25], ["Ga", "8h", 0.1669, 0.6669, 0]], "relaxed_in": "r²SCAN", "before_relaxation": {"source": "a guess, made by putting other elements into another crystal's structure, and relaxing or resizing it with learned potentials", "space_group": "I4/mcm", "cell": {"a": 10.192, "c": 5.047}, "sites": [["Ti", "16k", 0.0761, 0.2223, 0], ["Nb", "4b", 0, 0.5, 0.25], ["Ga", "4a", 0, 0, 0.25], ["Ga", "8h", 0.1675, 0.6675, 0]]}}, "values": {"formation_energy_eV_per_atom": -0.486, "energy_above_hull_meV_per_atom": 11, "cohesive_energy_eV_per_atom": 4.7, "band_gap_eV": 0.0, "states_at_fermi_level_per_eV_per_atom": 0.67, "unenhanced_sommerfeld_coefficient_mJ_per_K2_per_mol_of_atoms": 1.57, "density_g_per_cm3": 6.24, "volume_Å3_per_atom": 16.41, "magnetic_order": "ferromagnetic", "kind_of_order_is_decided_in_this_method": false, "net_moment_μB_per_formula_unit": 2.74, "dimensions_of_bonding": 3, "is_polar": false, "nearest_neighbours_Å": {"Ga–Ga": 2.52, "Nb–Nb": 2.52, "Ti–Ga": 2.68}, "neighbours": {"Ti": "6 Ga (1 at 2.68, 3 at 2.72 and 2 at 2.91 Å), 7 Ti at 2.90 to 3.40 Å and 2 Nb at 3.19 Å", "Nb": "2 Nb at 2.52 Å, 4 Ga at 2.72 Å and 8 Ti at 3.19 Å", "Ga1": "2 Ga at 2.52 Å and 8 Ti at 2.72 Å", "Ga2": "8 Ti (2 at 2.68, 2 at 2.72 and 4 at 2.91 Å) and 2 Nb at 2.72 Å"}, "lowest_mixture_of_other_formulas": [{"formula": "Ti5Ga3", "space_group": "I4/mcm", "share_of_atoms": 0.5, "formation_energy_eV_per_atom": -0.507, "structure_is_from": "the Materials Project"}, {"formula": "TiNbGa", "space_group": "P6_3/mmc", "share_of_atoms": 0.375, "formation_energy_eV_per_atom": -0.471, "structure_is_from": "Alexandria"}, {"formula": "TiGa", "space_group": "P4/mmm", "share_of_atoms": 0.125, "formation_energy_eV_per_atom": -0.527, "structure_is_from": "the Materials Project"}], "energy_above_that_mixture_meV_per_atom": 11}, "notes_on_the_results": {"notes": ["The relaxed crystal is itself among the listed phases, one built by analogy with a form of Zr₄NbGa₃.", "The magnetic order is undecided, since the lowest states are too close to rank with confidence."]}, "run_times": {"relaxation_and_ground_state": ["The learned potential PET-MAD, first guess at the structure, which DFT may not use (16 atoms): 10 s on 4 vCPUs (AMD EPYC).", "r²SCAN single point, 3 runs (16 atoms): from 13 s (160 k-points, light settings) to 23 s (160 k-points, spin-polarised, light settings) on 4 vCPUs (Intel Xeon), summing to 54 s.", "r²SCAN single point, 30 runs (spin-polarised): from 9 s to 96 s (both of those: 16 atoms, 160 k-points, light settings) on 16 vCPUs, summing to 14 min.", "r²SCAN relaxation, 4 runs (spin-polarised): from 16 s (16 atoms, 160 k-points, 5 steps) to 51 s (32 atoms, 180 k-points, 4 steps) on 16 vCPUs (Intel Xeon), summing to 2.4 min.", "r²SCAN single point, 5 runs (spin-polarised, light settings): from 33 s to 3.5 min (both of those: 16 atoms, 160 k-points) on 16 vCPUs, summing to 7.6 min.", "r²SCAN single point with band energies (16 atoms, 360 k-points, bands at 129 k-points, spin-polarised): 26 s on 16 vCPUs (Intel Xeon).", "Together these used 6.5 vCPU-hours."]}}